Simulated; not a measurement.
{"formula": "Ba2CmMoO6", "space_group": "P-1", "property": "relaxed structure and formation energy", "method": {"name": "r²SCAN+U (U = 2.7 eV on Mo)", "program": "dft", "known_error": "On oxides and halides with a U in our tests, it missed measured formation enthalpies by 0.03 eV per atom and volumes by 1% on average."}, "notes": ["DFT took every step of the relaxation. No distortion of lower symmetry was looked for, except any that an order of spins or orbitals brings, so the crystal may be unstable against one.", "The values with spin–orbit coupling rest on a further run, with no atom moved and the spins started along c. All the others leave it out. With Pa to Cm we haven't tested the coupling's effect on the formation energy against measurement, and it can differ much between functionals and between programs.", "The hull is built from a list of measured and predicted phases of these elements, in the same method. Most of those were relaxed by a learned potential and then loosely by DFT, which in a few left the potential's cell as it was.", "The energies of the metals with a U, and of O₂, F₂ and Cl₂, each have a shift that is fitted to measured formation enthalpies.", "The density takes Cm's mass number as 247.", "A label such as O1 counts that element's sites, in the structure's order.", "Nearly all the compounds of Cm from which the hull is built are copies of like elements' compounds, so a missing competing phase is likelier than usual.", "Curium has no stable isotope, so this crystal is radioactive.", "Its gap is called direct or indirect in the zone of the magnetic cell, which is twice as large as the crystal's primitive cell and folds its bands.", "The gap in r²SCAN+U may be too narrow, but a U on Mo or W can also open a gap in a crystal that is really a metal.", "r²SCAN+U can choose the wrong magnetic order, or give one to a crystal that really has none.", "With a U, an order of the d orbitals can distort a crystal far more than it really does."], "caution": "Some of these results are doubtful; see the notes after them.", "values": {"formation_energy_eV_per_atom": -2.97, "energy_above_hull_meV_per_atom": 0, "band_gap_eV": 0.88, "gap_is_direct": false, "least_direct_gap_eV": 0.9, "density_g_per_cm3": 7.67, "volume_Å3_per_atom": 15.45, "magnetic_order": "antiferromagnetic", "kind_of_order_is_decided_in_this_method": true, "net_moment_μB_per_formula_unit": 0.0, "formation_energy_with_spin_orbit_eV_per_atom": -2.966, "band_gap_with_spin_orbit_eV": 0.86, "dimensions_of_bonding": 3, "is_polar": false, "nearest_neighbours_Å": {"Mo–O": 1.91, "Cm–O": 2.3, "Ba–O": 2.77}, "neighbours": {"Ba": "12 O at 2.77 to 3.33 Å [distorted BaO₁₂ cuboctahedron]", "Cm": "6 O (4 at 2.30 and 2 at 2.33 Å) [CmO₆ octahedron]", "Mo": "6 O (2 at 1.91 and 4 at 2.02 Å) [MoO₆ octahedron]", "O1": "1 Mo at 2.02 Å, 1 Cm at 2.30 Å and 4 Ba (1 at 2.77, 1 at 2.79 and 2 at 3.26 Å)", "O2": "1 Mo at 2.02 Å, 1 Cm at 2.30 Å and 4 Ba at 2.88 to 3.12 Å", "O3": "1 Mo at 1.91 Å, 1 Cm at 2.33 Å and 4 Ba at 2.79 to 3.33 Å"}, "shortest_distances_of_other_pairs_Å": {"Ba–Cm": 3.67, "Ba–Mo": 3.67}, "lowest_mixture_of_other_formulas": [{"formula": "Ba2MoO5", "space_group": "Pna2_1", "share_of_atoms": 0.4, "formation_energy_eV_per_atom": -2.771, "structure_is_by_analogy": true}, {"formula": "Ba3Mo2O7", "space_group": "I4/mmm", "share_of_atoms": 0.3, "formation_energy_eV_per_atom": -2.705, "structure_is_by_analogy": true}, {"formula": "BaCm2O4", "space_group": "Pnma", "share_of_atoms": 0.175, "formation_energy_eV_per_atom": -3.403, "structure_is_by_analogy": true}, {"formula": "Cm2O3", "space_group": "Ia-3", "share_of_atoms": 0.125, "formation_energy_eV_per_atom": -3.588, "structure_is_by_analogy": true}], "energy_above_that_mixture_meV_per_atom": -6}, "structure": {"cell": {"a": 5.973, "b": 5.991, "c": 6.013, "alpha": 119.08, "beta": 119.24, "gamma": 91.11}, "sites": [["Ba", "2i", 0.2484, 0.7448, 0.4954], ["Cm", "1a", 0, 0, 0], ["Mo", "1e", 0.5, 0.5, 0], ["O", "2i", 0.2293, 0.6964, 0.0035], ["O", "2i", 0.2756, 0.2827, 0.532], ["O", "2i", 0.3014, 0.2261, 0.9771]], "relaxed_in": "r²SCAN+U (U = 2.7 eV on Mo)", "before_relaxation": {"source": "a calculated one, made by putting other elements into a structure from the Materials Project or the Crystallography Open Database, with its cell estimated from like compounds, by learned potentials and a fit to DFT's volumes", "space_group": "I4/m", "cell": {"a": 6.02, "c": 8.498}, "sites": [["Ba", "4d", 0, 0.5, 0.25], ["Cm", "2a", 0, 0, 0], ["Mo", "2b", 0, 0, 0.5], ["O", "4e", 0, 0, 0.2712], ["O", "8h", 0.2473, 0.2825, 0]]}}, "notes_on_the_results": {"notes": ["The crystal's relaxation began in space group I4/m with 10 atoms in the primitive cell, and didn't keep that symmetry.", "Through its 12 O, Ba shares faces with 6 Ba, 4 Cm and 4 Mo, and corners with 12 Ba. Through its 6 O, Cm shares faces with 8 Ba, and corners with 6 Mo. Through its 6 O, Mo shares faces with 8 Ba, and corners with 6 Cm.", "The formation energy is relative to bcc Ba, antiferromagnetic distorted double hcp Cm, Mo's fitted energy and O₂'s fitted energy.", "Another structure of this formula, one built by analogy with a form of Ba₂SmMoO₆, in space group Fm-3m, lies 11 meV per atom above the crystal.", "The relaxed crystal is itself among the listed phases, one built by analogy with a form of Ba₂GdMoO₆.", "Occupations of the d shells' natural orbitals, out of 1 for each spin, with U = 2.7 eV on Mo: Mo, majority 0.97, 0.41, 0.38, 0.34, 0.33 and minority 0.38 × 2, 0.29 × 2, 0.23.", "The electrons with a U may settle in several states, and this is the lowest that a search found in this cell. The orbitals with a U have less symmetry than the starting structure, and the atoms were free to follow."]}, "run_times": {"relaxation_and_ground_state": ["r²SCAN+U single point, 26 runs (spin-polarised): from 12 s (10 atoms, 4×4×4 k-mesh) to 4.9 min (20 atoms, 40 k-points, light settings) on 4 vCPUs, summing to 41 min.", "r²SCAN+U search for the lowest filling of the orbitals, 3 runs (spin-polarised, light settings): from 24 s (20 atoms, 8 k-points) to 5.2 min (10 atoms, 16 k-points) on 4 vCPUs, summing to 6.6 min.", "r²SCAN+U relaxation, unconverged (10 atoms, 5×5×5 k-mesh, spin-polarised, 30 steps): 19 min on 4 vCPUs (AMD EPYC 9R45).", "r²SCAN+U relaxation, 2 runs (spin-polarised): 11 s (10 atoms, 5×5×5 k-mesh, 2 steps) and 63 s (20 atoms, 144 k-points, 7 steps) on one H100 GPU.", "r²SCAN+U relaxation, 2 runs (10 atoms, spin-polarised): 4.5 min (252 k-points, 2 steps) and 10 min (5×5×5 k-mesh, 20 steps) on 4 vCPUs (Intel Xeon).", "r²SCAN+U relaxation (10 atoms, 288 k-points, spin-polarised, 2 steps): 79 s on 16 vCPUs (Intel Xeon Platinum 8488C).", "r²SCAN+U single point with band energies (20 atoms, 144 k-points, bands at 239 k-points, spin-polarised): 87 s on 16 vCPUs (AMD EPYC 9R45).", "r²SCAN+U single point with band energies, 3 runs (20 atoms, spin-polarised): from 3.2 min (36 k-points, bands at 13 k-points) to 5.8 min (144 k-points, bands at 15 k-points) on 4 vCPUs, summing to 13 min.", "r²SCAN+U+SOC single point with band energies (20 atoms, 36 k-points, bands at 13 k-points): 2.0 min on 16 vCPUs (AMD EPYC).", "Together these used 7.6 vCPU-hours and 75 s of an H100."]}}